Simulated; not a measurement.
{"series": "Ions by the loss of X from Hf(NMe2)X3, in the gas", "what_changes": "the ligand X", "about": "These values are gathered from the members' own records, and the series may have further members that aren't given here. A pair of members is compared in the methods that have both. The methods disagree on it if two put it in opposite orders, each by more than any stated margin, and it's otherwise too close to tell if one is within that margin. Signs are counted likewise. A percentage is null where the mean size is within the margin. Agreement between methods doesn't show that they're right.", "quantities": [{"quantity": "the threshold at 0 K of dissociative attachment, with the electron on what is lost, in eV", "methods_and_checks": ["A threshold is the least energy that an electron has to bring for the parts at rest, with no barrier or resonance calculated, and a negative one means that the step gives out energy. Single points in PySCF, in a triple-zeta basis with diffuse functions (quadruple zeta for CCSD(T)), on ωB97X-D3(BJ) structures, with a shared spin–orbit shift and, unless the value is vertical, zero-point energy. A member may never have been made. Each ion has the lowest form that any start reached. Other isomers weren't searched for, and may lie lower. Thresholds of attachment aren't checked against measurements."], "members": [{"member": "e⁻ + HfF3(NMe2) → HfF2(NMe2) + F⁻ (X = F)", "ωB97M-V": 3.57, "PBE0-D3(BJ)": 3.48, "r²SCAN-D4": 3.54, "B2GP-PLYP-D3(BJ)": 3.52, "CCSD(T)": 3.55}, {"member": "e⁻ + HfCl3(NMe2) → HfCl2(NMe2) + Cl⁻ (X = Cl)", "ωB97M-V": 1.73, "PBE0-D3(BJ)": 1.72, "r²SCAN-D4": 1.72, "B2GP-PLYP-D3(BJ)": 1.82, "CCSD(T)": 1.75}, {"member": "e⁻ + Hf(NH2)3(NMe2) → Hf(NH2)2(NMe2) + NH2⁻ (X = NH2, amido)", "ωB97M-V": 3.95, "PBE0-D3(BJ)": 3.86, "r²SCAN-D4": 3.81, "B2GP-PLYP-D3(BJ)": 3.93, "CCSD(T)": 3.82}, {"member": "e⁻ + Hf(NMe2)(OH)3 → Hf(NMe2)(OH)2 + OH⁻ (X = OH, hydroxo)", "ωB97M-V": 3.95, "PBE0-D3(BJ)": 3.87, "r²SCAN-D4": 3.85, "B2GP-PLYP-D3(BJ)": 3.91, "CCSD(T)": 3.85}], "agreement": {"margin": 0.05, "all methods": {"on_each_member's_sign": {"agree": 4, "disagree": 0}, "on_each_pair's_order": {"agree": 5, "disagree": 0, "too_close_to_tell": 1}}, "PBE0-D3(BJ) against ωB97M-V": {"on_each_member's_sign": {"agree": 4, "disagree": 0}, "on_each_pair's_order": {"agree": 5, "disagree": 0, "too_close_to_tell": 1}, "mean_difference": -0.0675, "mean_absolute_difference_as_percent_of_the_mean_size": 2.0, "mean_absolute_difference_in_changes_between_members_as_percent_of_their_mean_size": 3.6}, "r²SCAN-D4 against ωB97M-V": {"on_each_member's_sign": {"agree": 4, "disagree": 0}, "on_each_pair's_order": {"agree": 5, "disagree": 0, "too_close_to_tell": 1}, "mean_difference": -0.07, "mean_absolute_difference_as_percent_of_the_mean_size": 2.1, "mean_absolute_difference_in_changes_between_members_as_percent_of_their_mean_size": 6.5}, "B2GP-PLYP-D3(BJ) against ωB97M-V": {"on_each_member's_sign": {"agree": 4, "disagree": 0}, "on_each_pair's_order": {"agree": 5, "disagree": 0, "too_close_to_tell": 1}, "mean_difference": -0.005, "mean_absolute_difference_as_percent_of_the_mean_size": 1.5, "mean_absolute_difference_in_changes_between_members_as_percent_of_their_mean_size": 6.2}, "CCSD(T) against ωB97M-V": {"on_each_member's_sign": {"agree": 4, "disagree": 0}, "on_each_pair's_order": {"agree": 5, "disagree": 0, "too_close_to_tell": 1}, "mean_difference": -0.0575, "mean_absolute_difference_as_percent_of_the_mean_size": 2.0, "mean_absolute_difference_in_changes_between_members_as_percent_of_their_mean_size": 7.5}}}, {"quantity": "the threshold at 0 K of dissociative ionisation, in eV", "methods_and_checks": ["A threshold is the least energy that an electron has to bring for the parts at rest, with no barrier or resonance calculated, and a negative one means that the step gives out energy. Single points in PySCF, in a triple-zeta basis with diffuse functions (quadruple zeta for CCSD(T)), on ωB97X-D3(BJ) structures, with a shared spin–orbit shift and, unless the value is vertical, zero-point energy. A member may never have been made. Each ion has the lowest form that any start reached. Other isomers weren't searched for, and may lie lower. The check that follows covers only the members that are marked as within it. On 16 measured thresholds of dissociative ionisation (of halomethanes, three hydrides and three carbonyls), ωB97M-V is off by a mean of 0.25 eV (2.1%), which passes the limit of 3% that was set beforehand, as do its trends."], "members": [{"member": "e⁻ + HfF3(NMe2) → HfF2(NMe2)⁺ + F + 2 e⁻ (X = F)", "ωB97M-V": 13.71, "PBE0-D3(BJ)": 13.55, "r²SCAN-D4": 13.69, "B2GP-PLYP-D3(BJ)": 13.68, "CCSD(T)": 13.72}, {"member": "e⁻ + HfCl3(NMe2) → HfCl2(NMe2)⁺ + Cl + 2 e⁻ (X = Cl)", "ωB97M-V": 12.12, "PBE0-D3(BJ)": 12.03, "r²SCAN-D4": 12.12, "B2GP-PLYP-D3(BJ)": 12.09, "CCSD(T)": 12.08}, {"member": "e⁻ + Hf(NH2)3(NMe2) → Hf(NH2)2(NMe2)⁺ + NH2 + 2 e⁻ (X = NH2, amido)", "ωB97M-V": 10.19, "PBE0-D3(BJ)": 10.0, "r²SCAN-D4": 9.98, "B2GP-PLYP-D3(BJ)": 10.13, "CCSD(T)": 10.18}, {"member": "e⁻ + Hf(NMe2)(OH)3 → Hf(NMe2)(OH)2⁺ + OH + 2 e⁻ (X = OH, hydroxo)", "ωB97M-V": 11.59, "PBE0-D3(BJ)": 11.42, "r²SCAN-D4": 11.48, "B2GP-PLYP-D3(BJ)": 11.58, "CCSD(T)": 11.61}], "agreement": {"margin": 0.05, "all methods": {"on_each_member's_sign": {"agree": 4, "disagree": 0}, "on_each_pair's_order": {"agree": 6, "disagree": 0}}, "PBE0-D3(BJ) against ωB97M-V": {"on_each_member's_sign": {"agree": 4, "disagree": 0}, "on_each_pair's_order": {"agree": 6, "disagree": 0}, "mean_difference": -0.152, "mean_absolute_difference_as_percent_of_the_mean_size": 1.3, "mean_absolute_difference_in_changes_between_members_as_percent_of_their_mean_size": 2.8}, "r²SCAN-D4 against ωB97M-V": {"on_each_member's_sign": {"agree": 4, "disagree": 0}, "on_each_pair's_order": {"agree": 6, "disagree": 0}, "mean_difference": -0.085, "mean_absolute_difference_as_percent_of_the_mean_size": 0.7, "mean_absolute_difference_in_changes_between_members_as_percent_of_their_mean_size": 6.5}, "B2GP-PLYP-D3(BJ) against ωB97M-V": {"on_each_member's_sign": {"agree": 4, "disagree": 0}, "on_each_pair's_order": {"agree": 6, "disagree": 0}, "mean_difference": -0.0325, "mean_absolute_difference_as_percent_of_the_mean_size": 0.3, "mean_absolute_difference_in_changes_between_members_as_percent_of_their_mean_size": 1.4}, "CCSD(T) against ωB97M-V": {"on_each_member's_sign": {"agree": 4, "disagree": 0}, "on_each_pair's_order": {"agree": 6, "disagree": 0}, "mean_difference": -0.005, "mean_absolute_difference_as_percent_of_the_mean_size": 0.2, "mean_absolute_difference_in_changes_between_members_as_percent_of_their_mean_size": 1.8}}}, {"quantity": "the threshold at 0 K of dissociative attachment, with the electron on what remains, in eV", "methods_and_checks": ["A threshold is the least energy that an electron has to bring for the parts at rest, with no barrier or resonance calculated, and a negative one means that the step gives out energy. Single points in PySCF, in a triple-zeta basis with diffuse functions (quadruple zeta for CCSD(T)), on ωB97X-D3(BJ) structures, with a shared spin–orbit shift and, unless the value is vertical, zero-point energy. A member may never have been made. Each ion has the lowest form that any start reached. Other isomers weren't searched for, and may lie lower. Thresholds of attachment aren't checked against measurements."], "members": [{"member": "e⁻ + HfF3(NMe2) → HfF2(NMe2)⁻ + F (X = F)", "ωB97M-V": 6.17, "PBE0-D3(BJ)": 6.06, "r²SCAN-D4": 6.26, "B2GP-PLYP-D3(BJ)": 6.13, "CCSD(T)": 6.03}, {"member": "e⁻ + HfCl3(NMe2) → HfCl2(NMe2)⁻ + Cl (X = Cl)", "ωB97M-V": 4.47, "PBE0-D3(BJ)": 4.52, "r²SCAN-D4": 4.65, "B2GP-PLYP-D3(BJ)": 4.49, "CCSD(T)": 4.3}, {"member": "e⁻ + Hf(NH2)3(NMe2) → Hf(NH2)2(NMe2)⁻ + NH2 (X = NH2, amido)", "ωB97M-V": 4.42, "PBE0-D3(BJ)": 4.25, "r²SCAN-D4": 4.24, "B2GP-PLYP-D3(BJ)": 4.28, "CCSD(T)": 4.12}, {"member": "e⁻ + Hf(NMe2)(OH)3 → Hf(NMe2)(OH)2⁻ + OH (X = OH, hydroxo)", "ωB97M-V": 5.32, "PBE0-D3(BJ)": 5.13, "r²SCAN-D4": 5.21, "B2GP-PLYP-D3(BJ)": 5.27, "CCSD(T)": 5.16}], "agreement": {"margin": 0.05, "all methods": {"on_each_member's_sign": {"agree": 4, "disagree": 0}, "on_each_pair's_order": {"agree": 5, "disagree": 0, "too_close_to_tell": 1}}, "PBE0-D3(BJ) against ωB97M-V": {"on_each_member's_sign": {"agree": 4, "disagree": 0}, "on_each_pair's_order": {"agree": 5, "disagree": 0, "too_close_to_tell": 1}, "mean_difference": -0.105, "mean_absolute_difference_as_percent_of_the_mean_size": 2.6, "mean_absolute_difference_in_changes_between_members_as_percent_of_their_mean_size": 12.8}, "r²SCAN-D4 against ωB97M-V": {"on_each_member's_sign": {"agree": 4, "disagree": 0}, "on_each_pair's_order": {"agree": 5, "disagree": 0, "too_close_to_tell": 1}, "mean_difference": -0.005, "mean_absolute_difference_as_percent_of_the_mean_size": 2.7, "mean_absolute_difference_in_changes_between_members_as_percent_of_their_mean_size": 21.0}, "B2GP-PLYP-D3(BJ) against ωB97M-V": {"on_each_member's_sign": {"agree": 4, "disagree": 0}, "on_each_pair's_order": {"agree": 5, "disagree": 0, "too_close_to_tell": 1}, "mean_difference": -0.0525, "mean_absolute_difference_as_percent_of_the_mean_size": 1.2, "mean_absolute_difference_in_changes_between_members_as_percent_of_their_mean_size": 8.0}, "CCSD(T) against ωB97M-V": {"on_each_member's_sign": {"agree": 4, "disagree": 0}, "on_each_pair's_order": {"agree": 5, "disagree": 0, "too_close_to_tell": 1}, "mean_difference": -0.192, "mean_absolute_difference_as_percent_of_the_mean_size": 3.8, "mean_absolute_difference_in_changes_between_members_as_percent_of_their_mean_size": 8.0}}}]}